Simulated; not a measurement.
{"formula": "Tl3Cd2UTe6", "space_group": "C2/m", "property": "Bader charges", "method": {"name": "r²SCAN+rVV10, with Bader's analysis of the density", "program": "our DFT code", "known_error": "In our tests on over 100 crystals, our DFT code's and VASP's mean charges of an element differed by 0.01 e in the median, and by about 0.3 e at most, in perchlorates, where our DFT code's match a calculation with all the electrons."}, "notes": ["A Bader charge is not an oxidation state: in a salt it's usually smaller, and in an alloy it also counts how the atoms share the space.", "Our own script averages the atoms' charges, and gives any maximum of the density on a bond between two like atoms of a non-metal or metalloid to those atoms.", "The values leave out spin–orbit coupling.", "The remaining notes are on the crystal's structure and ground state.", "A partly filled 5f shell has several states in r²SCAN, and a calculation can end in one that is up to 0.1 eV per atom above the lowest, with another gap and another ranking of the magnetic orders.", "The ground state's moments on uranium are the spins alone, without the orbital moments that spin–orbit coupling brings. The real moments on uranium, and their order, may be quite different, or they may vanish.", "r²SCAN+rVV10 can choose the wrong magnetic order, or give one to a crystal that really has none."], "caution": "The crystal's structure or ground state is in some doubt; see the notes after the results.", "structure": {"cell": {"a": 7.467, "b": 12.993, "c": 8.409, "beta": 106.96}, "sites": [["Tl", "2a", 0, 0, 0], ["Tl", "4g", 0, 0.3335, 0], ["Cd", "4h", 0, 0.1667, 0.5], ["U", "2d", 0, 0.5, 0.5], ["Te", "4i", 0.2444, 0, 0.7197], ["Te", "8j", 0.2377, 0.3355, 0.7143]], "relaxed_in": "r²SCAN+rVV10", "starting_structure": "a calculated one from the Alexandria database"}, "values": {"mean_charges_e": {"Tl": 0.46, "Cd": 0.7, "U": 1.75, "Te": -0.76}, "mean_basin_volumes_Å3": {"Tl": 31.0, "Cd": 20.2, "U": 22.3, "Te": 39.1}}, "ground_state": {"method": "r²SCAN+rVV10", "program": "our DFT code", "energy_above_hull_meV_per_atom": 48, "magnetic_order": "antiferromagnetic"}, "notes_on_the_results": {"notes": ["The remaining notes are on the crystal's structure and ground state.", "The ground state's band edges weren't searched for again with spin–orbit coupling, so its gap with that may be too wide.", "In r²SCAN+rVV10, a gap as narrow as this crystal's is often half the real one, or less."]}, "run_times": {"this_property": ["Our DFT code, r²SCAN+rVV10 single point with Bader charges (24 atoms, 50 k-points, spin-polarised): 4.5 min on 16 vCPUs (Intel Xeon)."]}}